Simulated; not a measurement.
{"formula": "TlAlTiO4", "space_group": "Imm2", "property": "orbital make-up of the electronic states", "method": {"name": "r²SCAN, with Löwdin's projections of the states", "program": "our DFT code", "known_error": "In our tests on 61 crystals, our DFT code and VASP agreed within 0.05 eV on a centre and 1 point on a share nine times in ten, but another choice of orbitals often changes a share by 10 to 60% of itself, and typically moves a centre by 0.1 eV, or by 0.3 for an early metal's d and 0.7 for a metal's p."}, "notes": ["Our DFT code projects the states on free atoms' orbitals, made orthogonal by Löwdin's method, and our own script averages over energy, so counts and shares are approximate.", "A shell's centre is the mean energy of the middle 80% of its filled states, over all its element's atoms, and its marks are the means around their 10% and 90% points. Its count includes its share of the bonds, so a formally empty shell has one too.", "What a shell has below the lowest energy that is counted, as in the 2s bands of N, O and F, is left out, so its count can be short.", "Energies are from the valence-band top, and states are counted down to −12 eV, or −17 for Tl 6s. A shell may have gaps between its marks, so its centre is a mean and needn't be a level. Weight in a distant band can pull a mark far out, and the centre too.", "The shares of the highest filled and the lowest empty state are means over any states that are degenerate with them. Those within 0.3 eV can differ, since a flatter band nearby can outweigh that state.", "The rest of the states lies in shells that aren't named, such as most elements' outer s, or in no orbital, as between the atoms. Most metals' empty p shells aren't projected on, so their neighbours' counts and shares take in part of that weight.", "These states are calculated without spin–orbit coupling, which would split Tl 6p.", "The remaining notes are on the crystal's structure and ground state.", "In a wide-gap oxide of Ti, V, Nb, Ta, Mo or W, the gap in r²SCAN is typically 0 to 15% below the measured edge of absorption, by our tests.", "With spin–orbit coupling a gap in r²SCAN is usually too narrow, so it needn't be nearer the real one than the gap without."], "values": {"filled_shells": {"Tl 6s": {"electrons_per_atom": 1.9, "centre_eV": -2.79, "lower_mark_eV": -4.5, "upper_mark_eV": -0.7}, "Tl 6p": {"electrons_per_atom": 0.5, "centre_eV": -2.18, "lower_mark_eV": -3.7, "upper_mark_eV": -0.9}, "Al 3p": {"electrons_per_atom": 0.7, "centre_eV": -3.09, "lower_mark_eV": -4.4, "upper_mark_eV": -1.0}, "Ti 3d": {"electrons_per_atom": 2.0, "centre_eV": -2.98, "lower_mark_eV": -4.4, "upper_mark_eV": -1.4}, "O 2p": {"electrons_per_atom": 5.0, "centre_eV": -2.19, "lower_mark_eV": -4.1, "upper_mark_eV": -0.5}}, "shares_within_0.3_eV_of_the_valence_band_top_percent": {"O 2p": 90, "Tl 6s": 4, "Al 3p": 2, "Ti 3d": 2, "Tl 6p": 1, "the rest": 2}, "shares_within_0.3_eV_of_the_conduction_band_bottom_percent": {"Tl 6p": 78, "Ti 3d": 7, "O 2p": 3, "Al 3p": 1, "the rest": 11}, "shares_of_the_highest_filled_state_percent": {"O 2p": 95, "Al 3p": 2, "Ti 3d": 1, "the rest": 1}, "shares_of_the_lowest_empty_state_percent": {"Tl 6p": 84, "Ti 3d": 3, "O 2p": 1, "the rest": 12}}, "structure": {"cell": {"a": 5.708, "b": 8.396, "c": 9.946}, "sites": [["Tl", "2a", 0, 0, 0], ["Tl", "2b", 0, 0.5, 0.1586], ["Al", "4d", 0, 0.1939, 0.395], ["Ti", "4d", 0, 0.2845, 0.7393], ["O", "2a", 0, 0, 0.3461], ["O", "2b", 0, 0.5, 0.7422], ["O", "4d", 0, 0.2187, 0.5698], ["O", "8e", 0.2457, 0.2978, 0.3267]], "relaxed_in": "r²SCAN", "starting_structure": "a calculated one, made by putting other elements into a structure from the Materials Project or the Crystallography Open Database and relaxing it with the learned potential PET-OMat"}, "ground_state": {"method": "r²SCAN", "program": "our DFT code", "energy_above_hull_meV_per_atom": 49, "magnetic_order": "none"}, "run_times": {"this_property": ["Our DFT code, r²SCAN single point with density of states (14 atoms, 5×5×5 k-mesh, 11×11×11 k-mesh for the density of states): 19 s on 16 vCPUs (AMD EPYC)."]}}